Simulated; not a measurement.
{"property": "adsorption energy", "adsorbate": "EtSH", "adsorbate_name": "ethanethiol", "adsorbate_formula": "C2H6S", "surface": "a free monolayer of MoSe₂", "series": ["Adsorption of EtSH on layered materials, changing the material"], "definition": "The energy of the slab with one adsorbate, less those of the relaxed clean slab and the free adsorbate, so that a negative one means binding. It has no zero-point, thermal or spin–orbit term.", "method": "Plane-wave PAW DFT, with a dipole correction and Gaussian smearing of 0.01 eV, extrapolated to none. r²SCAN+rVV10 relaxed the slabs at a cutoff of 570 eV with a shifted 2×2 mesh. rev-vdW-DF2, RPBE-D3, HSE06-D3 and ωB97M-V are self-consistent single points on those structures, at 510 eV (570 for ωB97M-V). D3 is the dftd3 library's, with zero damping for RPBE and Becke–Johnson damping for HSE06. The free adsorbate is in a box, at Γ, relaxed from a conformer that the learned potential OrbMol chose. The DFT code's cutoffs are the middle of a smooth edge, and its single points have its search for lower electronic states. The slab's runs have no spin, and that with the adsorbate was tested for a magnetic state.", "slab": "The sheet has the bulk crystal's lattice, and one atom is held so that it can't drift. Its cell has 32 Se and 16 Mo, and one adsorbate on one side, which is 0.66 per nm².", "search": "The learned potential PET-MAD with D3 proposed poses from 80 starts and 48 further moves. DFT took a few steps in 10 trials, and went on to relax 4. The search was for the whole molecule, and didn't look for its reactions, whose products may lie much lower. Starts were put in contact, so a barrier may lie between the gas and a structure here.", "known_errors": "Against 9 measured energies of hydrocarbons, N₂ and CO on graphite or graphene, r²SCAN+rVV10 passed our check. It missed them by 0.01 eV on average (3% of their mean), and changes between like cases by 0.02 eV (7%). The other methods' errors in the energies were 6% in rev-vdW-DF2 and 6% in RPBE-D3. None of those adsorbates had S, so this case counts as unchecked. In 76 adsorptions of molecules on silicon and, less often, its oxide and nitride, mostly weak ones, the mean differences from our values corrected to CCSD(T) were 8% (0.05 eV) for r²SCAN+rVV10, 10% for rev-vdW-DF2, 12% for ωB97M-V, 15% for RPBE-D3 and 17% for HSE06-D3. In 70 random cases, two searches that were at least as thorough as this one differed by over 0.05 eV in five (by up to 1.2 eV, or about 50%), and in a sixth only one of them found a minimum with the molecule whole. So a lower structure is missed in a few per cent or more. In 25 cases, 1.3 to 2 times the area moved the energy by 0.02 eV on average (1%), and 0.19 at most. In 27 cases on nine crystalline faces, a slab half as thick again moved it by 0.01 eV on average (1%) and 0.08 at most, but on rutile TiO₂(110) the thickness moved it by up to 0.3 eV (12%).", "adsorption_energy_eV": {"r²SCAN+rVV10": -0.34, "rev-vdW-DF2": -0.32, "RPBE-D3": -0.39, "HSE06-D3": -0.5, "ωB97M-V": -0.39}, "agreement": "The 5 functionals agree on the sign. They span 0.18 eV, or 53% of r²SCAN+rVV10's value.", "in_r²SCAN+rVV10": {"geometry": {"about": "A bond here is a distance within 0.4 Å of the sum of two covalent radii, or 0.3 Å with H.", "binding": "No atom of it is within bonding distance of the surface, and it has no ordinary hydrogen bond.", "pair_that_comes_nearest_to_a_bond_ang": {"adsorbate H to surface Se": 2.98}, "height_of_its_lowest_C_over_the_outermost_Se_ang": 3.32, "largest_move_in_the_slab_but_for_H_ang": {"Se": 0.01}, "shortest_distance_to_its_periodic_images_ang": 9.51}, "parts_of_the_energy_eV": {"straining_the_slab": 0.0, "straining_the_adsorbate": 0.0, "joining_the_two_in_those_shapes": -0.34}, "rVV10's_term_within_the_whole_eV": -0.23, "bader_charges_e": {"net_on_the_adsorbate's_atoms": 0.0}, "dipole_of_the_free_adsorbate_debye": 1.72, "shift_of_the_vacuum_level_on_adsorption_eV": 0.04, "structure": {"about": "In Å, from the slab's nearest atom, with z along the outward normal.", "cell_ang": [[13.222, 0.0, 0.0], [-6.611, 11.45, 0.0], [0.0, 0.0, 24.0]], "adsorbate": ["C 2.25 -0.71 3.64", "C 2.07 0.76 3.32", "S 3.60 1.74 3.44", "H 1.29 -1.23 3.57", "H 2.94 -1.18 2.94", "H 2.65 -0.85 4.65", "H 1.64 0.90 2.32", "H 1.39 1.24 4.03", "H 4.34 0.96 2.63"], "nearest_atoms_of_the_slab": ["Se 0.00 0.00 0.00", "Se 3.31 0.00 -0.01", "Se 1.66 2.87 0.01", "Se 4.96 2.87 0.00", "Se 6.61 0.00 0.00", "Se 1.66 -2.86 0.00", "Se 4.96 -2.86 0.00", "Mo 1.65 0.96 -1.65", "Mo 4.96 0.96 -1.66", "Se -1.65 2.87 0.00"]}}, "orbital_levels_from_the_vacuum_eV": {"about": "A thin slab's edges differ from a thick crystal's, and may be those of either face. An empty level within 1.2 eV of the vacuum is left out.", "r²SCAN+rVV10": {"clean_slab_over_the_whole_zone": {"highest_filled": -5.58, "lowest_empty": -4.02}, "free_adsorbate": {"highest_filled": -5.78}, "with_the_adsorbate_on_the_mesh": {"highest_filled": -5.66, "lowest_empty": -4.01, "shares_of_those_on_the_adsorbate": [0.01, 0.0]}}, "HSE06": {"clean_slab_over_the_whole_zone": {"highest_filled": -5.73, "lowest_empty": -3.82}, "free_adsorbate": {"highest_filled": -6.4}, "with_the_adsorbate_on_the_mesh": {"highest_filled": -5.83, "lowest_empty": -3.82, "shares_of_those_on_the_adsorbate": [0.0, 0.0]}}}, "runs_below": "They are those on the slab with its adsorbate, and any that ran out of memory. The references' had like inputs, and are left out with their warnings. The first steps were stopped after six on purpose, which the DFT code can call a failure.", "run_times": ["search for poses with the learned potential PET-MAD-S 1.6.0 and D3 (57 atoms): 722 s on 16 vCPUs (AMD EPYC).", "r²SCAN+rVV10 first steps from several poses in the DFT code, 3 runs (57 atoms): 528 to 1,396 s each on 8 vCPUs (AMD EPYC, Intel Xeon).", "r²SCAN+rVV10 relaxation, 4 runs (57 atoms): 74 to 1,404 s each on 8 vCPUs (AMD EPYC, Intel Xeon).", "r²SCAN+rVV10 single point, 2 runs (57 atoms): 539 to 1,179 s each on 16 vCPUs (AMD EPYC, Intel Xeon).", "rev-vdW-DF2 and RPBE single points (57 atoms): 153 s on 8 vCPUs (Intel Xeon).", "run in the DFT code that needed more memory, 2 runs: 658 to 1,555 s each on 8 vCPUs (AMD EPYC, Intel Xeon).", "HSE06 single point (57 atoms): 992 s on 16 vCPUs (Intel Xeon).", "ωB97M-V single point (57 atoms): 3,608 s on 16 vCPUs (Intel Xeon)."]}